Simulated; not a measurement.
{"formula": "Sn(AsO4)F", "space_group": "Pnma", "property": "Mössbauer parameters", "of": {"nucleus": "119Sn"}, "method": {"name": "r²SCAN", "program": "dft", "known_error": "In our tests its isomer shifts missed 27 measured ones by 0.12 mm/s on average, and its splittings were typically a quarter off, and too large for tin(II)."}, "notes": ["The parameters are for atoms at rest. Velocities are for the γ ray of 23.87 keV. The splitting has the sign of eQVzz, for the excited level's tabulated quadrupole moment Q of −132 mb (Stone, IAEA, INDC(NDS)-0833, 2021).", "The isomer shift is against CaSnO₃ or SnO₂, from the density at the nucleus by a straight line that is fitted to the measured shifts of 27 sites. How well it ranks similar crystals hasn't been tested.", "Spin–orbit coupling is left out, which can move the gradients at and beside Sn. In our tests it moved some heavy elements' by next to nothing, and Bi's in Bi₂Se₃ by over half.", "The remaining notes are on the crystal's structure and ground state.", "The gap in r²SCAN is typically 20 to 30% too narrow, by our tests."], "values": {"sites": {"Sn": {"isomer_shift_mm_per_s": -0.16, "quadrupole_splitting_mm_per_s": -1.57, "Vzz_1e21_V_per_m2": 18.9, "asymmetry": 0.21, "Vzz_axis": "towards a neighbouring F"}}}, "structure": {"cell": {"a": 7.867, "b": 6.596, "c": 7.503}, "sites": [["Sn", "4c", 0.1234, 0.25, 0.2479], ["As", "4c", 0.3732, 0.25, 0.8711], ["O", "4c", 0.0532, 0.25, 0.5062], ["O", "4c", 0.1934, 0.25, 0.9911], ["O", "8d", 0.1262, 0.5519, 0.2312], ["F", "4c", 0.3732, 0.25, 0.3324]], "relaxed_in": "r²SCAN", "starting_structure": "a guess, made by putting other elements into another crystal's structure, and relaxing or resizing it with learned potentials"}, "ground_state": {"method": "r²SCAN", "program": "dft", "energy_above_hull_meV_per_atom": 0, "magnetic_order": "none"}, "notes_on_the_results": {"notes": ["By Löwdin's projections, Sn's valence shell holds 0.76 s and 1.32 p electrons, of which the p orbital along the axis of Vzz holds 0.39 electrons, and the two across it 0.47 each on average. These counts move charge from anions to cations, so they compare only between sites with like neighbours, and to about 0.03 electron. In our tests an imbalance of under 0.2 electron followed the gradient poorly. In a few test crystals an s electron was worth about +3.6 mm/s of shift, and a p electron −0.4."]}, "run_times": {"this_property": ["r²SCAN single point with electric field gradients (28 atoms, 120 k-points): 14 s on 16 vCPUs (AMD EPYC).", "r²SCAN single point (28 atoms, 120 k-points): 19 s on 16 vCPUs (AMD EPYC).", "Together these used 8.8 vCPU-minutes."]}}